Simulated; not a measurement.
{"property": "energy of a planar fault", "host": "Rh", "host_structure": "fcc", "fault": "coherent twin boundary on (1 1 1)", "condition": "−3% of normal strain", "series": ["The coherent twin boundary on (1 1 1) in fcc Rh, by normal strain"], "definition": "The energy is the excess over the perfect crystal, for each unit of the fault's area. The strain lies along the normal, with the plane's lattice held. Every functional's energy is at r²SCAN's constant normal stress, and counts the work done against that, which is most of the strain's effect, so their agreement on it says little.", "method": "r²SCAN, with plane waves and PAW, in a periodic cell of 16 atoms with no vacuum, and two boundaries in its 34 Å. The stacking defines the structure, so none was searched for. The atoms and the cell relaxed along the normal, keeping the threefold symmetry. The plane waves faded out smoothly about a cutoff of 450 eV, with Gaussian smearing of 0.2 eV, and energies are taken to zero width. It was relaxed on 23×23×2 k-points, and its energy is on 41×41×4. The DFT code's search for lower electronic states ran on each final structure, on the coarser mesh, and included magnetic ones. PBEsol, RPBE and LDA repeated it as single points on r²SCAN's structures, at 360, 360 and 360 eV. The structures were scaled by 0.995 for PBEsol, 1.014 for RPBE and 0.988 for LDA, which brings the pure host to that functional's own volume. There is no spin–orbit coupling, and no vibration or temperature. Neighbours are listed out to 3.28 Å, or to 1.22 times the nearest one's distance if that is more.", "known_errors": "Against measured intrinsic faults in eight fcc metals, three of them from compilations, the median error was 7% (11 mJ/m²) in r²SCAN, 9% in PBEsol and 21% in RPBE. Other stackings weren't checked, nor any hcp metal but Co. Cells half as long again moved 14 faults' energies by 1.2 mJ/m² (0.5%) on average, and at most by 9 (2.5%). A metal's expansion is an estimate, corrected by the finer mesh's stress and a guessed stiffness, and can differ by 0.05 Å from its relaxed structure's. The effect of strain or of carriers hasn't been checked against measurements.", "fault_energy_mJ_per_m2": {"r2SCAN": 113, "PBEsol": 102, "RPBE": 86.2, "LDA": 108}, "agreement": "The methods agree on the sign. They span 26.8, or 26% of their mean size.", "at_the_fault_r2SCAN": {"energy_for_each_cell_of_the_plane_meV": 44.0, "area_of_that_cell_ang2": 6.26, "on_the_coarser_mesh_mJ_per_m2": 112, "expansion_along_the_normal_ang": -0.01, "layers_by_cubic_or_hexagonal_stacking": "cccchccccccchccc", "nearest_inequivalent_atoms": [{"element": "Rh", "height_ang": -4.25, "stacking": "cubic", "neighbours_ang": "3 Rh at 2.630, 3 Rh at 2.635, 6 Rh at 2.688", "bader_charge_e": 0.0}, {"element": "Rh", "height_ang": -2.13, "stacking": "cubic", "neighbours_ang": "3 Rh at 2.630, 3 Rh at 2.635, 6 Rh at 2.688", "bader_charge_e": 0.01}, {"element": "Rh", "height_ang": 0.0, "stacking": "hexagonal", "neighbours_ang": "6 Rh at 2.635, 6 Rh at 2.688", "bader_charge_e": -0.02}]}, "perfect_crystal_r2SCAN": {"space_group": "Fm-3m (225)", "unstrained_cell_to_which_the_indices_refer": {"a_ang": 3.801, "b_ang": 3.801, "c_ang": 3.801, "alpha": 90.0, "beta": 90.0, "gamma": 90.0}, "bulk_modulus_at_fixed_shape_and_sites_GPa": 281, "stress_xx_yy_zz_GPa_tension_positive": [-5.2, -5.2, -18.6], "atoms": [{"element": "Rh", "neighbours_ang": "6 Rh at 2.634, 6 Rh at 2.688", "bader_charge_e": 0.0}]}, "structure_r2SCAN": {"space_group": "P6_3/mmc (194)", "cell_ang": [[2.688, 0.0, 0.0], [1.344, 2.328, 0.0], [0.0, 0.0, 34.049]], "atoms_ang": ["Rh 0.000 0.000 0.005", "Rh 2.688 1.552 2.135", "Rh 1.344 0.776 4.265", "Rh 0.000 0.000 6.388", "Rh 2.688 1.552 8.517", "Rh 0.000 0.000 10.647", "Rh 1.344 0.776 12.770", "Rh 2.688 1.552 14.900", "Rh 0.000 0.000 17.030", "Rh 1.344 0.776 19.159", "Rh 2.688 1.552 21.289", "Rh 0.000 0.000 23.412", "Rh 1.344 0.776 25.542", "Rh 0.000 0.000 27.671", "Rh 2.688 1.552 29.795", "Rh 1.344 0.776 31.925"]}, "run_times": ["r²SCAN relaxation of the perfect crystal, in the DFT code (1 atoms): 13 s on 8 vCPUs (AMD EPYC).", "r²SCAN relaxation of a fault, with single points of it and of the perfect crystal, in the DFT code, in which at least one calculation stopped for want of memory (16 atoms): 505 s on 16 vCPUs (AMD EPYC).", "PBEsol search for the perfect crystal's volume, in the DFT code (1 atoms): 7 s on 8 vCPUs (AMD EPYC).", "PBEsol single points on r²SCAN's structures, in the DFT code (16 atoms): 124 s on 16 vCPUs (AMD EPYC).", "RPBE search for the perfect crystal's volume, in the DFT code (1 atoms): 8 s on 8 vCPUs (AMD EPYC).", "RPBE single points on r²SCAN's structures, in the DFT code (16 atoms): 185 s on 16 vCPUs (AMD EPYC).", "LDA search for the perfect crystal's volume, in the DFT code (1 atoms): 5 s on 8 vCPUs (AMD EPYC).", "LDA single points on r²SCAN's structures, in the DFT code (16 atoms): 143 s on 16 vCPUs (AMD EPYC)."]}